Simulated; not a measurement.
{"formula": "LaV2Si2C", "space_group": "P4/mmm", "property": "magnetic moments under pressure", "method": {"name": "r²SCAN, from cells of slightly less and more volume with the shape and atoms relaxed, at 0 K", "program": "dft", "known_error": "In our tests of r²SCAN on three strongly magnetic metals, the net moment's fall with pressure was within 12% of the measured one in two of them, but three times too small in YFe₂, and in 29 crystals whose d ln m/d ln V was 1 or more, another meta-GGA found no magnetic order in half, and typically differed by a factor of two in the rest."}, "notes": ["The remaining notes are on the crystal's structure and ground state.", "r²SCAN can give a metal moments that are too large, or that the real one lacks, and can choose the wrong order."], "caution": "The crystal's structure or ground state is in some doubt; see the notes after the results.", "structure": {"cell": {"a": 4.095, "c": 5.579}, "sites": [["La", "1a", 0, 0, 0], ["V", "2e", 0, 0.5, 0.5], ["Si", "2h", 0.5, 0.5, 0.2244], ["C", "1b", 0, 0, 0.5]], "relaxed_in": "r²SCAN", "starting_structure": "a calculated one from the Alexandria database"}, "values": {"log_moment_slope_with_log_volume": 2.62, "hydrostatic_bulk_modulus_GPa": 143}, "ground_state": {"method": "r²SCAN", "program": "dft", "energy_above_hull_meV_per_atom": 41, "magnetic_order": "ferromagnetic", "kind_of_order_is_decided_in_this_method": false}, "notes_on_the_results": {"notes": ["With 2% less and more volume (steps of 0.02 in ln V), and the shape and atoms relaxed, in the same magnetic order, the pressure changes by +2.99 and −2.73 GPa, which is a bulk modulus of 143 GPa. Each 1% of volume changes a by 0.30% and c by 0.40%.", "The integral of the spin density's size, which is 0.37 μB per atom, changes by −5.16% when squeezed and by +5.31% when stretched, so d ln m/d ln V is 2.62. The net moment changes by −0.065 and +0.063 μB per formula unit.", "The remaining notes are on the crystal's structure and ground state.", "The magnetic order is undecided, since the lowest states are too close to rank with confidence."]}, "run_times": {"this_property": ["r²SCAN relaxation in a fixed cell, 5 runs (6 atoms, 864 k-points, spin-polarised): from 10 s (2 steps) to 14 s (3 steps) on 16 vCPUs (AMD EPYC), summing to 60 s."]}}